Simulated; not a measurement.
{"formula": "CuHgSeBr", "space_group": "Pmma", "property": "point defect", "of": {"defect": "F on Se's site"}, "method": {"name": "DD-RSH-CAM supercell at one k-point, with the atoms held where r²SCAN+rVV10 left them after a search in PBEsol, and corrected for its size", "program": "VASP 6.6.1, with our DFT code for the band gap and the permittivities, and pydefect 0.10.1 for the correction", "known_error": "Seventeen donors' levels were 0.19 eV from measured ones on average, but the six deeper than 0.1 eV were 0.4 off and the worst 1.7."}, "notes": ["Charges from +1 to −3 were calculated, in a supercell of 48 atoms whose images lie 9.6 Å apart. There, at one mean-value k-point, away from Γ, VASP relaxed 20 defect structures with PBEsol, and then, with r²SCAN+rVV10, the best at each charge that the defect held. A relaxation stops, often at its first step in the second functional, once it is predicted to gain under 4 meV more in the first or 8 meV in the second, and that gain is counted. One that runs out of steps may have up to 50 meV left. The size correction (after Kumagai and Oba) uses a static permittivity of 9.1 to 13.5 by axis.", "Only the nearest neighbours are listed, so longer bonds may be left out.", "The remaining notes are on the crystal's structure and ground state.", "r²SCAN binds monovalent Cu in halides too weakly against divalent Cu and the metal, by 0.3 to 0.5 eV for each Cu atom in our tests against measurement. So it makes the real CuCl, CuBr and CuI unstable, and halides with less Cu too stable.", "r²SCAN+rVV10 puts Cu's and Ag's filled d levels too high, so such a compound's gap is typically 0.6 to 1.1 eV too narrow, and can close."], "caution": "Some of these results are doubtful; see the notes after them.", "values": {"host_band_gap_eV": 2.55, "stable_charges": [1, 0, -1], "transition_levels": [{"charges": "+1/0", "above_valence_band_eV": 0.76, "below_conduction_band_eV": 1.79}, {"charges": "0/-1", "above_valence_band_eV": 1.69, "below_conduction_band_eV": 0.85}]}, "structure": {"cell": {"a": 9.883, "b": 4.264, "c": 9.631}, "sites": [["Cu", "4i", 0.1109, 0, 0.279], ["Hg", "2b", 0, 0.5, 0], ["Hg", "2f", 0.25, 0.5, 0.7152], ["Se", "4j", -0.004, 0.5, 0.7399], ["Br", "2e", 0.25, 0, 0.0486], ["Br", "2e", 0.25, 0, 0.4878]], "relaxed_in": "r²SCAN+rVV10", "starting_structure": "a measured one from the Crystallography Open Database"}, "ground_state": {"method": "r²SCAN+rVV10", "program": "our DFT code", "energy_above_hull_meV_per_atom": 23, "magnetic_order": "none"}, "notes_on_the_results": {"notes": ["VASP then ran DD-RSH-CAM on five of the defect's structures and on the perfect cell, with the atoms held. Those are the states that were stable in r²SCAN or might become so, and the hybrid hasn't tested any other charge. The valence-band top is the perfect cell's highest level, moved by r²SCAN's step from its k-point to the true top, and the gap of 2.5 eV is DD-RSH-CAM's by our DFT code. These values leave out spin–orbit coupling, which hardly changes the ground state's gap. DD-RSH-CAM's share of exact exchange falls from 100% at short range to 14% at long range, which is the inverse of the crystal's electronic permittivity, and is half way between at 0.4 Å. In our tests DD-RSH-CAM gives Cu₂O its measured gap, but makes those of CuCl, CuBr and CuI 0.5 to 0.8 eV too wide.", "As the Fermi level rises through the gap, the defect's charge goes from +1 to 0, then −1. (+1/0) lies 0.76 eV above the valence-band top and 1.79 eV below the conduction-band bottom. (0/−1) lies 1.69 eV above the valence-band top and 0.85 eV below the conduction-band bottom.", "Counting from the valence-band top, the study from r²SCAN+rVV10's energies, in HSE06's gap of 1.8 eV, has (+1/0) at 0.29 eV; (0/−1) at 0.88 eV. That puts (+1/0) 1.52 eV and (0/−1) 0.94 eV below HSE06's conduction-band bottom.", "At a charge of +1, it has 2 Hg at 2.18 to 2.24 Å, where Se had 2 Cu at 2.39 Å and 2 Hg at 2.51 Å (of which 2 Cu are now 2.96 to 3.12 Å away), and lies 0.4 Å off the site. At a charge of 0, with one unpaired electron and 85% of the atoms' spin on one Cu, it has 2 Cu at 1.96 to 2.00 Å, where Se had 2 Cu at 2.39 Å and 2 Hg at 2.51 Å (of which 2 Hg are now 2.87 to 2.90 Å away), and lies 0.9 Å off the site, and one Cu atom has moved 0.7 Å towards the defect's site. At a charge of −1, it has 2 Cu at 2.02 Å and 1 Hg at 2.58 Å, where Se had 2 Cu at 2.39 Å and 2 Hg at 2.51 Å (of which 1 Hg is now 3.29 Å away), and lies 1.0 Å off the site.", "At a charge of 0, DD-RSH-CAM leaves a force of 1.7 eV/Å, net of any in the perfect cell, on an atom, so that state might gain up to some tenths of an eV by relaxing."]}, "run_times": {"this_property": ["Our DFT code, r²SCAN DFPT permittivity and Born charges with their ground state (16 atoms, 72 k-points, further k-points of its own for the field's response): 1.7 min on 16 vCPUs (AMD EPYC).", "Our DFT code, RPA@r²SCAN dielectric matrix at one q-point with its ground state (16 atoms, 2 k-points, 1,693 empty bands, 150 eV screening cutoff): 69 s on 16 vCPUs (AMD EPYC).", "Our DFT code, DD-RSH-CAM single point (16 atoms, 63 k-points): 2.7 min on 32 vCPUs (AMD EPYC).", "Our DFT code, DD-RSH-CAM's screened stand-in single point with band energies (16 atoms, 63 k-points, bands at 1 k-point): 2.7 min on 32 vCPUs (Intel Xeon).", "Our DFT code, r²SCAN single point, 2 runs (16 atoms): 16 s (24 k-points) and 31 s (108 k-points) on 4 vCPUs (AMD EPYC).", "Our DFT code, r²SCAN single point with band energies (16 atoms, 72 k-points, bands at 81 k-points): 34 s on 16 vCPUs (AMD EPYC).", "Our DFT code, r²SCAN single point with band energies (16 atoms, 72 k-points, bands at 4 k-points): 26 s on 4 vCPUs (AMD EPYC).", "Our DFT code, HSE06 single point with band energies (16 atoms, 63 k-points, bands at 2 k-points): 2.1 min on 32 vCPUs (AMD EPYC).", "Our DFT code, r²SCAN single point with band energies (16 atoms, 63 k-points, bands at 4 k-points): 15 s on 4 vCPUs (AMD EPYC).", "Our DFT code, r²SCAN DFPT Γ-point phonons, permittivity and Born charges with their ground state (16 atoms, 72 k-points, further k-points of its own for the field's response): 3.1 min on 16 vCPUs (AMD EPYC).", "pydefect, finite-size charge corrections, 25 runs: 2 to 3 s each on 4 vCPUs (AMD EPYC), summing to 64 s.", "Its runs, timed or not, include those on the perfect crystal, and the semilocal search for the defect's structures."]}}